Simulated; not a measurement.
{"formula": "RbMnCmWO6", "space_group": "P2_1", "property": "relaxed structure and formation energy", "method": {"name": "r²SCAN+U (U = 1.7 eV on Mn and 3 eV on W)", "program": "dft", "known_error": "On oxides and halides with a U in our tests, it missed measured formation enthalpies by 0.03 eV per atom and volumes by 1% on average."}, "notes": ["DFT took every step of the relaxation. No distortion of lower symmetry was looked for, except any that an order of spins or orbitals brings, so the crystal may be unstable against one.", "The values with spin–orbit coupling rest on a further run, with no atom moved and the spins started along c. All the others leave it out.", "The hull is built from a list of measured and predicted phases of these elements, in the same method. Most of those were relaxed by a learned potential and then loosely by DFT, which in a few left the potential's cell as it was.", "The energies of the metals with a U, and of O₂, F₂ and Cl₂, each have a shift that is fitted to measured formation enthalpies.", "The density takes Cm's mass number as 247.", "A label such as O1 counts that element's sites, in the structure's order.", "Our list of phases has no other structure of this formula, so none was compared.", "Nearly all the compounds of Cm from which the hull is built are copies of like elements' compounds, so a missing competing phase is likelier than usual.", "Curium has no stable isotope, so this crystal is radioactive.", "The formation energy isn't corrected for spin–orbit coupling.", "In our tests on oxides, the gap in r²SCAN with a U missed measured ones by 0.5 eV on average, and was about as often too wide as too narrow.", "r²SCAN+U can choose the wrong magnetic order, or give one to a crystal that really has none."], "caution": "Some of these results are doubtful; see the notes after them.", "values": {"formation_energy_eV_per_atom": -2.595, "energy_above_hull_meV_per_atom": 12, "band_gap_eV": 2.3, "gap_is_direct": false, "least_direct_gap_eV": 2.44, "density_g_per_cm3": 7.74, "volume_Å3_per_atom": 14.32, "magnetic_order": "ferrimagnetic", "kind_of_order_is_decided_in_this_method": false, "net_moment_μB_per_formula_unit": 2.0, "band_gap_with_spin_orbit_eV": 2.26, "dimensions_of_bonding": 3, "is_polar": true, "nearest_neighbours_Å": {"W–O": 1.79, "Mn–O": 2.06, "Cm–O": 2.33, "Rb–O": 2.77}, "neighbours": {"Rb": "9 O (6 at 2.77 to 2.99 and 3 at 3.36 to 3.47 Å) [2 more O at 3.73 to 3.77 Å]", "Mn": "5 O at 2.06 to 2.20 Å [MnO₅ square pyramid]", "Cm": "8 O at 2.33 to 2.67 Å [2 more O at 3.23 to 3.29 Å]", "W": "6 O at 1.79 to 2.15 Å [WO₆ octahedron, uneven bonds, angles 80 to 99°]", "O1": "1 W at 1.85 Å, 1 Mn at 2.14 Å (W–O–Mn 154°), 1 Cm at 2.67 Å and 1 Rb at 2.90 Å", "O2": "1 W at 1.89 Å, 1 Mn at 2.06 Å (W–O–Mn 151°), 1 Cm at 2.64 Å and 2 Rb at 2.82 and 3.36 Å", "O3, O5 and O6": "1 Mn at 2.07 to 2.20 Å, 1 W at 1.97 to 2.15 Å and 2 Cm at 2.33 to 2.51 Å", "O4": "1 W at 1.79 Å and 4 Rb at 2.77 to 2.99 Å"}, "shortest_distances_of_other_pairs_Å": {"Mn–Cm": 3.21, "Cm–W": 3.33, "Rb–W": 3.56, "Rb–Rb": 3.79, "Rb–Mn": 3.79, "Cm–Cm": 3.81, "Mn–W": 3.82}, "lowest_mixture_of_other_formulas": [{"formula": "Cm2WO6", "space_group": "C2/c", "share_of_atoms": 0.45, "formation_energy_eV_per_atom": -3.126, "structure_is_by_analogy": true}, {"formula": "Rb2WO4", "space_group": "C2/m", "share_of_atoms": 0.35, "formation_energy_eV_per_atom": -2.306, "structure_is_from": "the Materials Project"}, {"formula": "MnO", "space_group": "Fm-3m", "share_of_atoms": 0.2, "formation_energy_eV_per_atom": -1.97, "structure_is_from": "the Materials Project"}], "energy_above_that_mixture_meV_per_atom": 12}, "structure": {"cell": {"a": 5.477, "b": 5.578, "c": 9.382, "beta": 92.25}, "sites": [["Rb", "2a", 0.2342, 0, 0.0104], ["Mn", "2a", 0.255, 0.5082, 0.7052], ["Cm", "2a", 0.2627, 0.0478, 0.4999], ["W", "2a", 0.2269, 0.499, 0.2683], ["O", "2a", 0.053, 0.186, 0.7382], ["O", "2a", 0.0544, 0.2065, 0.2595], ["O", "2a", 0.1534, 0.4679, 0.4912], ["O", "2a", 0.2935, 0.5101, 0.0834], ["O", "2a", 0.4396, 0.7636, 0.335], ["O", "2a", 0.4881, 0.7918, 0.6639]], "relaxed_in": "r²SCAN+U (U = 1.7 eV on Mn and 3 eV on W)", "before_relaxation": {"source": "a guess, made by putting other elements into another crystal's structure, with its cell estimated from like compounds, by learned potentials and a fit to DFT's volumes", "space_group": "P2_1", "cell": {"a": 5.489, "b": 5.557, "c": 9.492, "beta": 92.04}, "sites": [["Rb", "2a", 0.2325, 0, 0.0101], ["Mn", "2a", 0.2525, 0.5054, 0.7015], ["Cm", "2a", 0.2634, 0.045, 0.5003], ["W", "2a", 0.2288, 0.4962, 0.273], ["O", "2a", 0.0501, 0.1884, 0.7354], ["O", "2a", 0.0503, 0.2062, 0.2613], ["O", "2a", 0.152, 0.4643, 0.49], ["O", "2a", 0.2975, 0.509, 0.0886], ["O", "2a", 0.4436, 0.7612, 0.3388], ["O", "2a", 0.4897, 0.7876, 0.6606]]}}, "notes_on_the_results": {"notes": ["Through its 5 O, Mn shares a face with 1 Cm, edges with 2 Cm, and corners with 1 Cm and 5 W. Through its 8 O, Cm shares faces with 1 Mn and 1 W, edges with 2 Mn, 2 Cm and 2 W, and corners with 1 Mn, 2 Cm and 1 W. Through its 6 O, W shares a face with 1 Cm, edges with 2 Cm, and corners with 5 Mn and 1 Cm. That count leaves out Rb.", "The formation energy is relative to bcc Rb, Mn's fitted energy, antiferromagnetic distorted double hcp Cm, W's fitted energy and O₂'s fitted energy.", "The relaxed crystal is itself among the listed phases, one built by analogy with a form of RbNdMnWO₆.", "The magnetic order is undecided, since the lowest states are too close to rank with confidence.", "Occupations of the d shells' natural orbitals, out of 1 for each spin, with U = 1.7 eV on Mn and 3 eV on W: Mn, majority 0.99 × 3, 0.97 × 2 and minority 0.11, 0.09, 0.04 × 2, 0.03; W, majority 0.40 × 2, 0.36 × 2, 0.34 and minority 0.39 × 2, 0.34 × 2, 0.31.", "The band gap runs from the top of the valence bands at the zone-boundary point k = (0, 0.5, 0) in the minority spin to the bottom of the conduction bands at Γ in the other. The least direct gap within one spin lies at the zone-boundary point k = (0.5, 0, 0). Here k is in the reciprocal axes of the conventional cell."]}, "run_times": {"relaxation_and_ground_state": ["r²SCAN+U single point, 6 runs (20 atoms, spin-polarised): from 1.7 min (32 k-points, light settings) to 3.7 min (36 k-points) on 4 vCPUs (Intel Xeon), summing to 13 min.", "r²SCAN+U single point, 20 runs (spin-polarised): from 33 s (20 atoms, 36 k-points, light settings) to 3.1 min (40 atoms, 64 k-points) on 16 vCPUs, summing to 27 min.", "r²SCAN+U relaxation, 3 runs (spin-polarised): from 2.2 min (20 atoms, 36 k-points, 7 steps) to 3.9 min (40 atoms, 18 k-points, 8 steps) on 16 vCPUs (Intel Xeon), summing to 9.9 min.", "r²SCAN+U single point with band energies, 3 runs (20 atoms, spin-polarised): from 76 s (24 k-points, bands at 15 k-points) to 4.0 min (128 k-points, bands at 64 k-points) on 16 vCPUs (Intel Xeon), summing to 7.1 min.", "r²SCAN+U+SOC single point with band energies (20 atoms, 24 k-points, bands at 15 k-points): 4.9 min on 16 vCPUs (Intel Xeon).", "Together these used 14 vCPU-hours."]}}